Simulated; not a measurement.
{"formula": "Ba6La2Fe4O15", "space_group": "Cc", "property": "effective masses", "method": {"name": "r²SCAN+U without spin–orbit coupling or phonons, as the bare bands' conductivity masses, averaged over each edge's carriers at 300 K", "program": "The DFT code and BoltzTraP2 26.3.1"}, "notes": ["A carrier's mass is the harmonic mean over directions.", "The distance to the next band is the least at one k-point, among the states within 0.1 eV of the edge.", "A density-of-states mass is that of one band with both spins which would hold as many carriers.", "The moments are held in their order, which a real crystal may have lost at 300 K. Another order, even of nearly the same energy, can halve or double a heavy mass.", "Values are capped at 50 mₑ. A heavier mass is only rough, and the interpolation's noise can make it far too light.", "These masses can depend strongly on the U, and with the same U two codes differed by a quarter in one of our tests. Real carriers in such a crystal may hop as small polarons, which are left out.", "Coordinates of k are in the reciprocal axes of the conventional cell.", "The remaining notes are on the crystal's structure and ground state.", "In our tests on oxides, the gap in r²SCAN with a U missed measured ones by 0.5 eV on average, and was about as often too wide as too narrow.", "r²SCAN+U can choose the wrong magnetic order, or give one to a crystal that really has none."], "caution": "Some of these results are doubtful; see the notes after them.", "structure": {"cell": {"a": 11.97, "b": 20.516, "c": 7.13, "beta": 90.36}, "sites": [["Ba", "4a", 0, 0.0022, 0], ["Ba", "4a", 0.0007, 0.3329, 0.0242], ["Ba", "4a", 0.0103, 0.1741, 0.3402], ["Ba", "4a", 0.2213, 0.2652, 0.6716], ["Ba", "4a", 0.2349, 0.4154, 0.3361], ["Ba", "4a", 0.2597, 0.0901, 0.8287], ["La", "4a", 0.2852, 0.2423, 0.1693], ["La", "4a", 0.4956, 0.0211, 0.1662], ["Fe", "4a", 0.0078, 0.1775, 0.8342], ["Fe", "4a", 0.23, 0.4145, 0.8419], ["Fe", "4a", 0.267, 0.0891, 0.329], ["Fe", "4a", 0.5012, 0.1656, 0.9793], ["O", "4a", -0.0014, 0.4169, 0.3308], ["O", "4a", 0.0344, 0.0984, 0.7158], ["O", "4a", 0.1209, 0.295, 0.3275], ["O", "4a", 0.122, 0.3823, 0.6625], ["O", "4a", 0.1281, 0.1997, 0.9951], ["O", "4a", 0.1281, 0.4665, 0.9752], ["O", "4a", 0.1353, 0.0545, 0.2371], ["O", "4a", 0.2444, 0.1678, 0.4518], ["O", "4a", 0.2754, 0.3436, 0.991], ["O", "4a", 0.3446, 0.4631, 0.739], ["O", "4a", 0.3571, 0.0307, 0.4676], ["O", "4a", 0.3709, 0.3151, 0.4523], ["O", "4a", 0.3731, 0.1213, 0.1512], ["O", "4a", 0.3815, 0.2069, 0.8426], ["O", "4a", 0.4953, 0.2487, 0.1669]], "relaxed_in": "r²SCAN+U (U = 2.5 eV on Fe)", "starting_structure": "a calculated one from the Materials Project"}, "values": {"electron_mass_mₑ": 17, "electron_masses_by_direction_mₑ": {"at 11° from the normal to the ab plane": 10, "at 11° from a": 15, "along b": "over 50"}, "electron_density_of_states_mass_mₑ": 5.3, "effective_density_of_conduction_states_at_300_K_per_cm3": 3.1e+20, "conduction_bottom_at": "zone-boundary point k = (0, 1, 0)", "distance_to_the_next_conduction_band_of_its_spin_eV": 0.0, "distance_to_the_conduction_bottom_of_the_other_spin_eV": 0.09, "hole_mass_mₑ": 14, "hole_masses_by_direction_mₑ": {"at 2° from a": 8.4, "at 2° from the normal to the ab plane": 18, "along b": 22}, "hole_density_of_states_mass_mₑ": 5.4, "effective_density_of_valence_states_at_300_K_per_cm3": 3.1e+20, "valence_top_at": "zone-boundary point k = (0, 1, 0)", "distance_to_the_next_valence_band_of_its_spin_eV": 0.0, "distance_to_the_valence_top_of_the_other_spin_eV": 0.04}, "ground_state": {"method": "r²SCAN+U", "program": "dft", "energy_above_hull_meV_per_atom": 0, "magnetic_order": "ferrimagnetic", "kind_of_order_is_decided_in_this_method": false}, "notes_on_the_results": {"notes": ["Electrons, whose edge lies at the zone-boundary point k = (0, 1, 0): 10.3 mₑ at 11° from the normal to the ab plane, 15.4 at 11° from a and 94 along b, with a harmonic mean of 17.3. Their density-of-states mass, that of one band with both spins which would hold as many carriers as all their valleys do, is 5.34 mₑ. At the edge's own wavevector, the next band of its spin lies 0.14 eV higher. Among the states within 0.1 eV of the edge, that vertical distance falls to zero. The other spin's edge lies about 0.09 eV higher.", "The remaining notes are on the crystal's structure and ground state.", "The magnetic order is undecided, since the lowest states are too close to rank with confidence.", "The gap depends on the order: in r²SCAN+U and on the same k-points, another state, with opposed spins and no net moment, has a gap that is 0.09 eV wider."], "on_the_method": {"known_error": "We have no test on magnets or on bands as narrow as its electrons' and holes', whose masses depend strongly on the functional and the U, and whose real carriers often hop as small polarons."}}, "run_times": {"this_property": ["r²SCAN+U single point with band energies, 7 runs (54 atoms, 48 k-points, spin-polarised): from 2.8 min (bands at 24 k-points) to 19 min (bands at 160 k-points) on 16 vCPUs, summing to 55 min.", "BoltzTraP2, band interpolation and Boltzmann transport (54 atoms, 36 bands, 241 irreducible k-points): 7 s on 4 vCPUs (AMD EPYC).", "Together these used 15 vCPU-hours."]}}